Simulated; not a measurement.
{"formula": "MnB2", "space_group": "P6/mmm", "property": "relaxed structure and ground state", "method": {"name": "rVV10", "program": "VASP 6.6.1", "in_general": "The crystal is relaxed with density functional theory in VASP, a plane-wave PAW code, using rVV10, a nonlocal van der Waals functional, with spin. DFT starts from a learned potential's guess (PET-MAD or PET-OMat) where that lies near the starting structure, and from the starting structure too where the guess goes far. A few collinear magnetic orders are tried wherever a moment survives, and the relaxation keeps the starting symmetry unless such an order lowers it. All this is at 0 K, for perfectly ordered crystals, without zero-point energy, spin–orbit coupling or a Hubbard U. VASP gives the energies, forces and stresses, and our own optimiser moves the atoms and the cell, with the stress corrected for the finite cutoff.", "caveats": ["This functional's exchange is a GGA's, which makes a magnetic insulator's gap far too narrow, or closes it. In our test rev-vdW-DF2 gave NiCl₂ 1.0 eV, where HSE06 gave 4.2."]}, "notes": ["This functional's exchange is a GGA's, which makes a magnetic insulator's gap far too narrow, or closes it. In our test rev-vdW-DF2 gave NiCl₂ 1.0 eV, where HSE06 gave 4.2."], "values": {"volume_Å3_per_atom": 7.67, "density_g_per_cm3": 5.52, "formation_energy_eV_per_atom": -0.244, "band_gap_eV": 0.0, "magnetic_order": "antiferromagnetic", "net_spin_moment_μB_per_formula_unit": 0.0, "largest_atomic_spin_moment_μB": 2.11}, "structure": {"cell": {"a": 2.995, "c": 2.964}, "sites": [["Mn", "1a", 0, 0, 0], ["B", "2d", "1/3", "2/3", 0.5]], "relaxed_in": "rVV10", "starting_structure": "a measured one from the Crystallography Open Database", "before_relaxation": {"space_group": "P6/mmm", "cell": {"a": 3.007, "c": 3.037}, "sites": [["Mn", "1a", 0, 0, 0], ["B", "2d", "1/3", "2/3", 0.5]]}}, "measured": ["Measured at an unlisted temperature: a = 3.007 Å and c = 3.037 Å (Acta Chemica Scandinavica, 1960; COD 9015638). The relaxed volume is 3.2% smaller."], "notes_on_the_results": {"notes": ["Relaxed MnB₂: space group P6/mmm, 3 atoms in the primitive cell, 7.67 Å³ per atom, 5.52 g/cm³", "Neighbours: Mn has 12 B at 2.28 Å and 8 Mn (2 at 2.96 and 6 at 2.99 Å). B has 3 B at 1.73 Å and 6 Mn at 2.28 Å.", "Formation energy: −0.244 eV per atom, from antiferromagnetic γ-Mn (space group I4/mmm, not its usual form) and α-rhombohedral B (space group R-3m).", "Magnetism: antiferromagnetic, with no net moment. Spins are opposed in all of the Mn–Mn pairs at 2.96 Å and in none at 2.99 Å. The spins form alternating (001) layers, 3.0 Å apart. The moments within atomic spheres, whose radii are about 0.4 of each atom's shortest bond and so grow with it, are Mn ±2.11 μB.", "This is the lowest state found from 13 collinear starts. On the structure relaxed from parallel spins, rougher runs with fewer k-points give the states these energies in meV per Mn, by the share of Mn–Mn pairs that are opposed: this order (all at 2.95 Å, none at 2.98 Å and none at 5.17 Å), −29; parallel (1.7 μB on Mn), 0; half at 2.95 Å, none at 2.98 Å and none at 5.17 Å, +3.4; none at 2.95 Å, 1/3 at 2.98 Å and 2/3 at 5.17 Å (1.6 μB on Mn), +64. With each relaxed and with the full k-points, this state lies 34 meV per Mn below parallel spins. The list leaves out further states, from +150 up.", "Band gap (rVV10): none, so it is a metal. Its electrons could fill whole bands, but these overlap the next by at least 0.78 eV. The density of states at the Fermi level, averaged over about 0.1 eV, is 0.21 per eV per atom."]}, "run_times": {"this_calculation": ["VASP, rVV10 single point, 20 runs: from 10 s (3 atoms, 11×11×11 k-mesh, light settings) to 86 s (12 atoms, 432 k-points, spin-polarised, light settings) on 16 vCPUs, summing to 13 min.", "The learned potential PET-OMat, finite-difference Hessian to precondition DFT's relaxation, 5 runs: from 8 s to 9 s (both of those: 6 atoms) on 4 vCPUs, summing to 44 s.", "VASP, rVV10 relaxation, 5 runs (spin-polarised): from 73 s (3 atoms, 10×10×10 k-mesh, 3 steps) to 2.7 min (6 atoms, 500 k-points, 4 steps) on 16 vCPUs, summing to 9.2 min.", "VASP, rVV10 single point with band energies (6 atoms, 1,183 k-points, bands at 196 k-points, spin-polarised): 88 s on 16 vCPUs (AMD EPYC).", "Together these used 6.3 vCPU-hours."]}}